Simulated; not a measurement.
{"formula": "Ca2AgSn5", "space_group": "I-42m", "property": "Mössbauer parameters", "of": {"nucleus": "119Sn"}, "method": {"name": "r²SCAN", "program": "dft", "known_error": "In our tests its isomer shifts missed 27 measured ones by 0.12 mm/s on average, and its splittings were typically a quarter off, and too large for tin(II)."}, "notes": ["The parameters are for atoms at rest. Velocities are for the γ ray of 23.87 keV. The splitting has the sign of eQVzz, for the excited level's tabulated quadrupole moment Q of −132 mb (Stone, IAEA, INDC(NDS)-0833, 2021). A site's number counts its element's sites in the structure's order.", "The isomer shift is against CaSnO₃ or SnO₂, from the density at the nucleus by a straight line that is fitted to the measured shifts of 27 sites. How well it ranks similar crystals hasn't been tested.", "Spin–orbit coupling is left out, which can move the gradients at and beside Sn. In our tests it moved some heavy elements' by next to nothing, and Bi's in Bi₂Se₃ by over half.", "The remaining notes are on the crystal's structure and ground state.", "r²SCAN puts grey tin, the reference for Sn, about 0.1 eV per atom too far below white tin, the metal (against the real difference in Mehl et al., arXiv:2010.07168). So a metal's formation energy can be about 0.1 eV too high for each Sn atom, as our fit to measured intermetallics also finds, with a wide scatter. That changes its energy above the hull only where elemental Sn is a competing phase."], "structure": {"cell": {"a": 6.849, "c": 8.907}, "sites": [["Ca", "4c", 0, 0.5, 0], ["Ag", "2a", 0, 0, 0], ["Sn", "2b", 0, 0, 0.5], ["Sn", "8i", 0.1989, 0.1989, 0.2448]], "relaxed_in": "r²SCAN", "starting_structure": "a calculated one from the Alexandria database"}, "values": {"sites": {"Sn1": {"isomer_shift_mm_per_s": 2.22, "quadrupole_splitting_mm_per_s": -0.07, "Vzz_1e21_V_per_m2": 0.82, "asymmetry": 0.0, "Vzz_axis": "along c"}, "Sn2": {"isomer_shift_mm_per_s": 2.5, "quadrupole_splitting_mm_per_s": -1.32, "Vzz_1e21_V_per_m2": 15.9, "asymmetry": 0.13, "Vzz_axis": "at 59° to its shortest bond (to Ag)"}}, "mean_isomer_shift_mm_per_s": 2.45}, "ground_state": {"method": "r²SCAN", "program": "dft", "energy_above_hull_meV_per_atom": 87, "magnetic_order": "none"}, "notes_on_the_results": {"notes": ["By Löwdin's projections, Sn1's valence shell holds 1.43 s and 2.65 p electrons, of which the p orbital along the axis of Vzz holds 0.83 electrons, and the two across it 0.91 each on average; Sn2's valence shell holds 1.59 s and 2.71 p electrons, of which the p orbital along the axis of Vzz holds 0.74 electrons, and the two across it 0.99 each on average. These counts move charge from anions to cations, so they compare only between sites with like neighbours, and to about 0.03 electron. In our tests such counts followed large changes of a gradient, but not always those of about 10%. In a few test crystals an s electron was worth about +3.6 mm/s of shift, and a p electron −0.4.", "The remaining notes are on the crystal's structure and ground state.", "The crystal's relaxation began in space group Fmm2 with 8 atoms in the primitive cell, and ended within 0.03 Å of the higher symmetry of space group I-42m."]}, "run_times": {"this_property": ["r²SCAN single point with electric field gradients, 2 runs (8 atoms): 10 s (10×10×10 k-mesh) and 50 s (2,025 k-points) on 16 vCPUs.", "r²SCAN single point (8 atoms, 432 k-points): 72 s on 4 vCPUs (Intel Xeon).", "Together these used 21 vCPU-minutes."]}}